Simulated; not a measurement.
{"material": "amorphous Zr₇₆Sc₂₄ oxide", "family": "amorphous high-κ oxides", "design": {"base": "Zr", "second": "Sc", "second_percent": 24, "third": null, "third_percent": 0, "fourth": null, "fourth_percent": 0, "nitrogen": 0}, "nominal_atomic_percent": {"O": 65.28, "Sc": 8.33, "Zr": 26.39}, "method": "One cell of this glass, which learned potentials quenched from the melt and DFT then relaxed. One cell's values scatter about the glass's. Springs kept the hot anions from pairing. So fast a quench leaves more disorder than a real glass has, and the composition may really crystallise or unmix. VASP then calculated the cells in r²SCAN+rVV10 at one k-point, without spin. A cell counts as relaxed if no force is over 0.15 eV/Å. A learned potential proposes how the ions follow a strain or a field, and directions in which it slides are pinned. That can leave one cell's modulus a fifth too high. The moduli are Voigt's averages, an upper bound. Neighbours are counted within 1.32 times the cation's usual distance to its three nearest anions, and their means are over the cations. The mean bond length averages each kind of bond's median. The formation energy is from the elements' crystals and molecules, whose runs had their own cutoff and k-meshes, with no correction. The electrons' responses are plain r²SCAN's. The spectrum is of independent electrons on a finer mesh, with the empty bands raised by HSE06's shift. Tauc's line is fitted where α is 30,000 to 200,000 per cm, and no gap is given where it ends well below the cells' lowest transitions. The index is at 633 nm, from ε∞ in a finite field, with that spectrum's dispersion.", "check_against_measurements": {"summary": "Against measurements on dense films and bulk glasses of oxides and oxynitrides, this method's mean error, and its root-mean-square error in a change, were: density 1% low and 5% (45 cases); Young's modulus 18% low and 21% (29 cases); index 1% high and 3% (34 cases); dielectric constant κ 3% low and 37% (76 cases); Tauc gap 13% low and 23% (31 cases, and 1 with no value). Over amorphous materials of all sorts, they were 1% high and 2% for 50 bond lengths, and 1% high and 13% for 53 coordination numbers. No formation energy or thermal conductivity was compared.", "properties": {"density": {"bar": "met", "least_change_taken_as_resolved": "12%"}, "Young's modulus": {"bar": "missed, with an error in a change of 21% (23% among films), against a bar of 11% and 64% for predicting no change", "least_change_taken_as_resolved": "26%"}, "refractive index": {"bar": "missed, with an error in a change of 4.1% among films, against a bar of 3.5% and 19% for predicting no change", "least_change_taken_as_resolved": "7%"}, "dielectric constant κ": {"bar": "missed, with an error in a change of 37% (45% among films), against a bar of 15% and 90% for predicting no change", "least_change_taken_as_resolved": "57%"}, "Tauc gap": {"bar": "missed, with an error in a change of 23%, against a bar of 9% and 39% for predicting no change", "least_change_taken_as_resolved": "26%"}, "mean bond length": {"bar": "missed, with an error in a change of 2.7% among films, against a bar of 2% and 22% for predicting no change", "least_change_taken_as_resolved": "4%"}, "mean coordination number": {"bar": "missed, with an error in a change of 13% (15% among films), against a bar of 10% and 69% for predicting no change", "least_change_taken_as_resolved": "17%"}}}, "known_limit": "In the comparison with measurements, five of nine films with much La or Zr had a calculated κ of 1.6 to 1.8 times the measured one, though two of LaLuO₃ had a third too little. So a rise in κ that comes from adding either may not be real.", "atoms_in_the_cell": {"O": 64, "Sc": 8, "Zr": 26}, "density_g_per_cm3": 5.143, "youngs_modulus_gpa": 145.743, "mean_coordination": 6.294, "mean_bond_length_angstrom": 2.13, "formation_energy_ev_per_atom": -3.681, "static_dielectric_constant": 23.127, "refractive_index": 2.174, "tauc_gap_ev": 5.07, "bulk_modulus_gpa": 138.169, "shear_modulus_gpa": 55.03, "electronic_dielectric_constant": 4.561, "hse06_gap_between_levels_at_gamma_ev": 4.87, "failures": [], "structure_from_the_learned_potential": {"cubic_cell_side_angstrom": 10.683, "positions_angstrom": {"O": [[5.763, 9.876, 0.218], [6.734, 9.867, 7.802], [3.91, 8.85, 7.598], [5.912, 3.216, 3.581], [5.985, 0.262, 2.677], [1.087, 2.396, 6.032], [0.771, 4.952, 6.033], [0.453, 10.626, 1.116], [1.987, 4.576, 1.275], [1.848, 7.008, 2.907], [0.877, 1.84, 3.393], [7.415, 6.864, 8.423], [3.774, 10.017, 4.894], [7.688, 9.751, 5.224], [3.708, 8.26, 1.527], [1.14, 9.935, 3.756], [9.387, 8.479, 3.011], [1.584, 4.193, 3.662], [9.039, 0.449, 3.188], [4.959, 5.928, 0.638], [9.909, 9.085, 9.522], [3.508, 4.357, 5.564], [7.402, 4.865, 0.402], [6.253, 1.108, 5.137], [9.826, 5.353, 3.659], [6.133, 2.041, 10.083], [6.41, 2.67, 7.113], [3.055, 0.492, 1.599], [3.279, 3.934, 9.14], [5.644, 4.741, 8.418], [9.145, 2.916, 3.288], [0.443, 8.176, 1.065], [9.043, 3.378, 6.197], [3.966, 0.828, 9.529], [2.705, 5.939, 7.463], [6.967, 5.557, 2.868], [4.287, 2.889, 1.295], [6.16, 4.909, 5.599], [1.311, 2.335, 0.664], [8.507, 4.237, 8.91], [5.914, 8.142, 3.027], [9.931, 5.776, 0.963], [3.791, 7.201, 4.945], [1.128, 7.364, 5.351], [7.867, 7.868, 0.486], [3.765, 2.319, 7.038], [8.532, 1.556, 8.498], [2.242, 9.445, 10.295], [1.157, 8.215, 7.795], [4.161, 5.337, 3.041], [9.633, 8.557, 6.445], [9.727, 3.316, 0.636], [2.248, 6.31, 10.218], [0.684, 3.628, 8.609], [5.017, 7.782, 9.65], [6.165, 7.813, 5.626], [8.734, 6.185, 6.434], [9.622, 0.538, 6.315], [0.685, 0.88, 8.715], [8.771, 0.717, 0.501], [3.495, 2.062, 4.097], [7.266, 2.781, 1.587], [1.57, 10.292, 6.378], [10.425, 6.223, 9.095]], "Sc": [[4.068, 5.976, 8.958], [0.009, 9.951, 7.682], [10.191, 2.261, 7.56], [10.552, 6.932, 2.636], [1.028, 7.882, 9.768], [5.027, 0.941, 0.977], [7.572, 0.839, 6.763], [7.262, 1.7, 3.346]], "Zr": [[8.662, 4.57, 2.164], [5.723, 4.265, 1.74], [2.694, 8.586, 6.138], [5.744, 9.779, 4.329], [10.188, 1.613, 1.793], [2.316, 3.895, 7.245], [0.722, 4.533, 10.402], [8.054, 2.576, 10.178], [10.682, 6.66, 6.916], [2.001, 0.725, 10.19], [4.916, 2.824, 8.658], [5.793, 7.999, 0.911], [5.022, 9.672, 8.952], [7.648, 8.137, 6.838], [7.502, 4.628, 7.144], [3.103, 6.287, 1.446], [2.017, 9.382, 1.922], [2.526, 2.849, 2.364], [9.651, 9.781, 4.498], [8.459, 6.18, 9.953], [5.05, 2.987, 5.369], [9.361, 9.421, 0.689], [5.616, 6.385, 4.281], [2.352, 5.788, 4.677], [10.559, 3.554, 4.679], [2.087, 0.826, 4.862]]}}, "structure_relaxed_by_dft": {"cubic_cell_side_angstrom": 10.663, "positions_angstrom": {"O": [[5.768, 9.858, 0.228], [6.748, 9.847, 7.802], [3.933, 8.893, 7.55], [5.896, 3.21, 3.574], [5.964, 0.27, 2.68], [1.088, 2.393, 6.024], [0.767, 4.942, 6.031], [0.452, 10.609, 1.101], [1.997, 4.56, 1.281], [1.843, 7.0, 2.892], [0.875, 1.827, 3.388], [7.398, 6.837, 8.406], [3.746, 9.998, 4.858], [7.675, 9.729, 5.226], [3.705, 8.243, 1.519], [1.123, 9.908, 3.751], [9.358, 8.469, 2.998], [1.589, 4.181, 3.657], [9.008, 0.447, 3.184], [4.953, 5.918, 0.621], [9.879, 9.06, 9.494], [3.507, 4.354, 5.551], [7.385, 4.849, 0.405], [6.236, 1.099, 5.132], [9.821, 5.343, 3.655], [6.117, 2.031, 10.069], [6.392, 2.653, 7.117], [3.045, 0.498, 1.601], [3.257, 3.937, 9.135], [5.622, 4.729, 8.401], [9.13, 2.911, 3.274], [0.43, 8.163, 1.057], [9.024, 3.369, 6.181], [3.955, 0.834, 9.512], [2.719, 5.952, 7.435], [6.963, 5.543, 2.873], [4.281, 2.883, 1.288], [6.142, 4.89, 5.589], [1.304, 2.34, 0.652], [8.494, 4.229, 8.895], [5.898, 8.128, 3.017], [9.918, 5.768, 0.958], [3.78, 7.195, 4.927], [1.111, 7.352, 5.331], [7.857, 7.84, 0.483], [3.737, 2.306, 7.027], [8.525, 1.552, 8.481], [2.24, 9.421, 10.284], [1.165, 8.202, 7.778], [4.155, 5.326, 3.031], [9.624, 8.539, 6.433], [9.71, 3.31, 0.629], [2.244, 6.299, 10.202], [0.682, 3.622, 8.586], [5.004, 7.78, 9.617], [6.142, 7.804, 5.615], [8.704, 6.179, 6.408], [9.603, 0.538, 6.306], [0.684, 0.875, 8.698], [8.753, 0.722, 0.496], [3.493, 2.068, 4.098], [7.248, 2.762, 1.589], [1.55, 10.271, 6.364], [10.415, 6.211, 9.062]], "Sc": [[4.071, 5.978, 8.947], [0.0, 9.935, 7.669], [10.176, 2.269, 7.552], [10.53, 6.925, 2.631], [1.037, 7.87, 9.746], [5.02, 0.934, 0.988], [7.57, 0.832, 6.76], [7.249, 1.699, 3.347]], "Zr": [[8.65, 4.569, 2.158], [5.721, 4.25, 1.731], [2.681, 8.565, 6.132], [5.725, 9.76, 4.333], [10.169, 1.61, 1.789], [2.315, 3.898, 7.229], [0.741, 4.507, 10.388], [8.037, 2.561, 10.17], [10.65, 6.648, 6.904], [1.988, 0.724, 10.177], [4.891, 2.809, 8.651], [5.787, 7.971, 0.91], [5.029, 9.674, 8.938], [7.635, 8.124, 6.822], [7.474, 4.621, 7.134], [3.102, 6.266, 1.445], [2.018, 9.355, 1.923], [2.529, 2.835, 2.367], [9.643, 9.766, 4.492], [8.461, 6.16, 9.927], [5.036, 2.972, 5.362], [9.333, 9.397, 0.689], [5.607, 6.374, 4.277], [2.341, 5.781, 4.668], [10.535, 3.546, 4.669], [2.084, 0.825, 4.863]]}}, "run_times": ["melt and quench on the learned potential PET-MAD-S 1.6 (with VASP's single points, to correct its pressure), 6 runs (98 atoms): 5,290 to 10,098 s each on 4 vCPUs (AMD EPYC).", "r²SCAN+rVV10 relaxation in VASP, 6 runs (98 atoms): 336 to 1,782 s each on 16 vCPUs (AMD EPYC, Intel Xeon).", "r²SCAN response to a field in VASP, 4 runs (98 atoms): 948 to 4,786 s each on 16 vCPUs (AMD EPYC, Intel Xeon).", "r²SCAN+rVV10 force constants in VASP, 4 runs (98 atoms): 474 to 1,295 s each on 16 vCPUs (AMD EPYC, Intel Xeon).", "r²SCAN+rVV10 elastic constants in VASP, 6 runs (98 atoms): 671 to 2,297 s each on 16 vCPUs (AMD EPYC, Intel Xeon).", "HSE06 levels in VASP, 4 runs (98 atoms): 166 to 334 s each on 16 vCPUs (AMD EPYC, Intel Xeon).", "r²SCAN optical spectrum in VASP, 4 runs (98 atoms): 594 to 1,259 s each on 16 vCPUs (AMD EPYC, Intel Xeon)."]}